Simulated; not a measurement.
{"formula": "C10H12N6O2", "space_group": "P2_1/c", "property": "band gap under pressure", "method": {"name": "r²SCAN+rVV10, from cells of slightly less and more volume with the shape and atoms relaxed, at 0 K", "program": "dft", "known_error": "In our tests of r²SCAN on nine mostly stiff crystals without moments, the gap's dE/d ln V was on average 1.0 eV from the measured one and its dE/dP 7 meV per GPa, though a soft crystal's error per GPa can be many times that."}, "notes": ["Its molecules, chains or layers are only weakly bound to one another, so the modulus, and any slope per GPa, is rough.", "The remaining notes are on the crystal's structure and ground state.", "In a crystal of molecules, the gap in r²SCAN+rVV10 was typically 35 to 45% narrower than by G₀W₀ in our tests."], "caution": "Some of these results are doubtful; see the notes after them.", "values": {"gap_slope_with_pressure_meV_per_GPa": -165, "gap_slope_with_log_volume_eV": 2.58, "least_direct_gap_slope_with_log_volume_eV": 0.85, "hydrostatic_bulk_modulus_GPa": 15.6}, "structure": {"cell": {"a": 3.45, "b": 15.65, "c": 10.023, "beta": 100.73}, "sites": [["C", "4e", 0.0575, 0.1532, 0.2216], ["C", "4e", 0.3056, 0.2306, 0.3955], ["C", "4e", 0.3903, 0.0733, 0.4273], ["C", "4e", 0.3839, 0.0718, 0.5656], ["C", "4e", 0.5067, 0.0023, 0.3616], ["H", "4e", -0.1427, 0.0484, 0.9342], ["H", "4e", 0.0241, 0.5977, 0.3416], ["H", "4e", 0.0917, 0.111, 0.8586], ["H", "4e", 0.2849, 0.1268, 0.6157], ["H", "4e", 0.5227, 0.0047, 0.2549], ["H", "4e", 0.4657, 0.2486, 0.4949], ["O", "4e", 0.1134, 0.057, 0.9104], ["N", "4e", 0.0261, 0.7328, 0.3114], ["N", "4e", 0.134, 0.2181, 0.7994], ["N", "4e", 0.2654, 0.1481, 0.3516]], "relaxed_in": "r²SCAN+rVV10", "starting_structure": "a measured one from the Crystallography Open Database"}, "ground_state": {"method": "r²SCAN+rVV10", "program": "dft", "energy_above_hull_meV_per_atom": 233, "band_gap_eV": 3.59, "magnetic_order": "none"}, "notes_on_the_results": {"notes": ["With 2% less and more volume (steps of 0.02 in ln V), and the shape and atoms relaxed, the pressure changes by +0.33 and −0.29 GPa, which is a bulk modulus of 15.6 GPa. Each 1% of volume changes a by 0.54%, b by 0.14% and c by 0.31%, and the angles too.", "The r²SCAN+rVV10 gap changes by −53 meV when squeezed and by +50 meV when stretched, so dE/d ln V is 2.58 eV and dE/dP is −165.0 meV per GPa.", "The least direct gap changes by −16 meV when squeezed and by +18 meV when stretched, so its dE/d ln V is 0.85 eV and its dE/dP is −54.2 meV per GPa.", "A slope of under 1 eV in the volume is within the method's error, so even its sign is unsure.", "The remaining notes are on the crystal's structure and ground state.", "The crystal's relaxation moved far from the starting structure.", "Its cell's a ends 7% shorter than in the measured structure from which it began. The calculation leaves out thermal and zero-point expansion."]}, "run_times": {"this_property": ["r²SCAN+rVV10 relaxation in a fixed cell, 9 runs (60 atoms, 80 k-points): from 31 s (4 steps) to 68 s (9 steps) on 16 vCPUs (Intel Xeon), summing to 8.0 min.", "r²SCAN+rVV10 single point with band energies, 3 runs (60 atoms, 20 k-points, bands at 36 k-points): 16 to 26 s each on 16 vCPUs (Intel Xeon), summing to 60 s.", "Together these used 2.4 vCPU-hours."]}}